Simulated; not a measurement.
{"formula": "Mg2Au9Zn", "space_group": "P4/mmm", "property": "Bader charges", "method": {"name": "r²SCAN, with Bader's analysis of the density", "program": "our DFT code", "known_error": "In our tests on over 100 crystals, our DFT code's and VASP's mean charges of an element differed by 0.01 e in the median, and by about 0.3 e at most, in perchlorates, where our DFT code's match a calculation with all the electrons."}, "notes": ["Sites are numbered by element in the order of the structure's list, and are given only where an element's atoms differ by 0.05 e or more.", "A Bader charge is not an oxidation state: in a salt it's usually smaller, and in an alloy it also counts how the atoms share the space.", "Our own script averages the atoms' charges, and gives any maximum of the density on a bond between two like atoms of a non-metal or metalloid to those atoms.", "Electrons between the atoms, as in an electride, count as an atom's unless the density has a maximum there.", "The values leave out spin–orbit coupling."], "structure": {"cell": {"a": 4.092, "c": 12.254}, "sites": [["Mg", "2g", 0, 0, 0.3317], ["Au", "1c", 0.5, 0.5, 0], ["Au", "2e", 0, 0.5, 0.5], ["Au", "2h", 0.5, 0.5, 0.3317], ["Au", "4i", 0, 0.5, 0.1641], ["Zn", "1a", 0, 0, 0]], "relaxed_in": "r²SCAN", "starting_structure": "a calculated one from the Alexandria database"}, "values": {"mean_charges_e": {"Mg": 1.65, "Au": -0.44, "Zn": 0.68}, "charges_of_unlike_sites_e": {"Au1": -0.24, "Au2": -0.54, "Au3": -0.55, "Au4": -0.39}, "mean_basin_volumes_Å3": {"Mg": 5.6, "Au": 20.2, "Zn": 11.8}}, "ground_state": {"method": "r²SCAN", "program": "our DFT code", "energy_above_hull_meV_per_atom": 23, "magnetic_order": "none"}, "run_times": {"this_property": ["Our DFT code, r²SCAN single point with Bader charges (12 atoms, 432 k-points): 16 s on 4 vCPUs (AMD EPYC)."]}}